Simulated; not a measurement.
{"formula": "Na3InP2", "space_group": "P2_1/c", "property": "electric field gradients and quadrupole couplings", "method": {"name": "r²SCAN", "program": "dft", "known_error": "In our tests on 74 crystals, 83 quadrupole couplings of various elements lay typically 10% from the measured ones, and within 25% four times in five, though small ones can be far off."}, "notes": ["The gradients are for atoms at rest. Vzz is the tensor's principal value of largest size. A coupling is the size of eQVzz/h, for the isotope's tabulated quadrupole moment Q (Stone, IAEA, INDC(NDS)-0833, 2021). A site's number counts its element's sites in the structure's order.", "Spin–orbit coupling is left out, which can move the gradients at and beside In. In our tests it moved some heavy elements' by next to nothing, and Bi's in Bi₂Se₃ by over half.", "The remaining notes are on the crystal's structure and ground state.", "The gap in r²SCAN is typically 20 to 30% too narrow, by our tests."], "caution": "Some of these results are doubtful; see the notes after them.", "values": {"sites": {"Na1": {"Vzz_1e21_V_per_m2": 0.76, "asymmetry": 0.41, "isotope": "23Na", "quadrupole_coupling_size_MHz": 1.92, "highest_NQR_line_MHz": 0.985}, "Na2": {"Vzz_1e21_V_per_m2": -0.47, "asymmetry": 0.34, "isotope": "23Na", "quadrupole_coupling_size_MHz": 1.18, "highest_NQR_line_MHz": 0.599}, "Na3": {"Vzz_1e21_V_per_m2": -0.42, "asymmetry": 0.47, "isotope": "23Na", "quadrupole_coupling_size_MHz": 1.06, "highest_NQR_line_MHz": 0.549}, "Na4": {"Vzz_1e21_V_per_m2": -0.49, "asymmetry": 0.91, "isotope": "23Na", "quadrupole_coupling_size_MHz": 1.23, "highest_NQR_line_MHz": 0.696}, "Na5": {"Vzz_1e21_V_per_m2": 0.38, "asymmetry": 0.83, "isotope": "23Na", "quadrupole_coupling_size_MHz": 0.963, "highest_NQR_line_MHz": 0.534}, "Na6": {"Vzz_1e21_V_per_m2": 0.46, "asymmetry": 0.42, "isotope": "23Na", "quadrupole_coupling_size_MHz": 1.15, "highest_NQR_line_MHz": 0.589}, "In1": {"Vzz_1e21_V_per_m2": -3.49, "asymmetry": 0.41, "Vzz_axis": "at 22° to its shortest bond (to P)", "isotope": "115In", "quadrupole_coupling_size_MHz": 65.1, "highest_NQR_line_MHz": 10.7}, "In2": {"Vzz_1e21_V_per_m2": 2.32, "asymmetry": 0.43, "Vzz_axis": "at 83° to its shortest bond (to P)", "isotope": "115In", "quadrupole_coupling_size_MHz": 43.3, "highest_NQR_line_MHz": 7.11}, "P1": {"Vzz_1e21_V_per_m2": 6.27, "asymmetry": 0.93}, "P2": {"Vzz_1e21_V_per_m2": 6.88, "asymmetry": 0.71}, "P3": {"Vzz_1e21_V_per_m2": -6.05, "asymmetry": 0.72}, "P4": {"Vzz_1e21_V_per_m2": -5.71, "asymmetry": 0.41}}}, "structure": {"cell": {"a": 9.396, "b": 7.333, "c": 15.302, "beta": 92.58}, "sites": [["Na", "4e", 0.0603, 0.0105, 0.3953], ["Na", "4e", 0.1172, 0.1531, 0.0456], ["Na", "4e", 0.1793, 0.5054, 0.3626], ["Na", "4e", 0.3125, 0.0327, 0.6499], ["Na", "4e", 0.3751, 0.1525, 0.296], ["Na", "4e", 0.4347, 0.5229, 0.6056], ["In", "4e", 0.1361, 0.6536, 0.7097], ["In", "4e", 0.3737, 0.6413, 0.9585], ["P", "4e", 0.0926, 0.2069, 0.2255], ["P", "4e", 0.1526, 0.737, 0.5416], ["P", "4e", 0.3746, 0.7395, 0.7935], ["P", "4e", 0.3739, 0.2179, 0.4765]], "relaxed_in": "r²SCAN", "starting_structure": "a measured one from the Crystallography Open Database"}, "ground_state": {"method": "r²SCAN", "program": "dft", "energy_above_hull_meV_per_atom": 0, "magnetic_order": "none"}, "notes_on_the_results": {"notes": ["By Löwdin's projections, In1's p orbital along the axis of Vzz holds 0.66 electrons, and the two across it 0.65 each on average; In2's p orbital along the axis of Vzz holds 0.62 electrons, and the two across it 0.65 each on average. These counts move charge from anions to cations, so they compare only between sites with like neighbours, and to about 0.03 electron. In our tests an imbalance of under 0.2 electron followed the gradient poorly.", "Where the asymmetry is near 1, Vzz's sign and axis say little.", "The remaining notes are on the crystal's structure and ground state.", "Learned potentials relaxed some other structures of this formula and put them higher, and DFT didn't calculate them, so one may still be lower."]}, "run_times": {"this_property": ["r²SCAN single point with electric field gradients (48 atoms, 50 k-points): 60 s on 16 vCPUs (Intel Xeon).", "r²SCAN single point (48 atoms, 50 k-points): 77 s on 16 vCPUs (Intel Xeon).", "Together these used 37 vCPU-minutes."]}}